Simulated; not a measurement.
{"formula": "Ba2ZrTiO6", "space_group": "Fm-3m", "property": "doping limits", "method": {"name": "r²SCAN supercells of the charged native defects, at one k-point, corrected for their size, and set against HSE06's band edges", "program": "VASP 6.6.1, with our DFT code for the band edges and the permittivity, and pydefect 0.10.1 for the correction", "known_error": "Where two crystals' limits differed by 0.75 eV or more, the one with the lower value had reached the higher measured carrier density in 26 of 26 p-type pairs, mostly against three oxides, and 36 of 47 n-type ones, and in wide gaps the limits can be too hopeful by 0.7 eV or more."}, "notes": ["A limit is the Fermi level at which the first of these native defects costs nothing, and says nothing of whether a dopant dissolves or is shallow.", "Aligned by the mean electrostatic potential, HSE06's valence-band top lies 0.72 eV below r²SCAN's, and its conduction-band bottom 0.39 eV above r²SCAN's, whose gap is 2.76 eV with the supercell's settings. HSE06 can make a gap this wide too narrow, and both limits too hopeful. In our tests the limits were up to 0.7 eV too hopeful in main-group oxides and nitrides, and the gaps fell shortest in salts, while those of titanates and a tantalate were about right. The chemical potentials are bounded by the crystal's competing phases, calculated in our DFT code with r²SCAN at 0 K, and by O₂ at 1000 K and 1 bar, with free energies from CODATA and the NIST-JANAF tables. Any lower form of its own formula is ignored.", "The remaining notes are on the crystal's structure and ground state.", "The gap in r²SCAN is typically 20 to 30% too narrow, by our tests."], "caution": "Some of these results are doubtful; see the notes after them.", "structure": {"cell": {"a": 8.191}, "sites": [["Ba", "8c", 0.25, 0.25, 0.25], ["Zr", "4a", 0, 0, 0], ["Ti", "4b", 0.5, 0.5, 0.5], ["O", "24e", 0.2573, 0, 0]], "relaxed_in": "r²SCAN", "starting_structure": "a calculated one from the Open Quantum Materials Database"}, "values": {"host_band_gap_eV": 3.87, "p_type_limit_above_valence_band_eV": 0.87, "n_type_limit_below_conduction_band_eV": -0.52, "growth_for_these_limits": "the best for each doping", "are_only_lower_bounds": true}, "ground_state": {"method": "r²SCAN", "program": "our DFT code", "energy_above_hull_meV_per_atom": 1, "magnetic_order": "none"}, "notes_on_the_results": {"notes": ["The limits are from vacancies of Ba, Zr, Ti and O; interstitial Ba, Zr, Ti and O; the antisites O on Ba, O on Zr, O on Ti, Ba on O, Zr on O, Zr on Ba, Ti on O, Ti on Ba and Ba on Zr. Net charges are in brackets, with any spin. With its electrons paired, each is taken at its usual charges, or, if it has none, at growing charges of both signs, up to one that is too great for it, and beyond 4 only as far as its ions' full charges lead. Unpaired electrons are tried where one of those states has a level for them. A listed state needn't be the defect's stable one anywhere in the gap, and at a high charge may include carriers that the host traps beside it. The supercell has 60 atoms, and its images lie 10.0 Å apart. There, at one mean-value k-point, away from Γ, VASP relaxed 81 defect structures with PBEsol, and then, with r²SCAN, each defect's best at each charge that it held. A relaxation stops, often at its first step in the second functional, once it is predicted to gain under 4 meV more in the first or 8 meV in the second, and that gain is counted. One that runs out of steps may have up to 50 meV left. The size correction (after Kumagai and Oba) uses a static permittivity of 130.", "p-type limit: 0.87 eV, counted from the valence-band top into the gap. With the Fermi level there, the O vacancy (2+) costs nothing. This is in the growth that favours p-type doping most, with chemical potentials, counted from the elements at 0 K, of −4.86 eV for Ba, −9.82 eV for Zr, −8.88 eV for Ti and −1.10 eV for O, in equilibrium with O₂ gas at 1000 K and 1 bar, solid BaTiO₃ from the Materials Project, solid BaZrO₃ from the Materials Project and solid Ba₂TiO₄ from the Materials Project.", "In that growth, with the Fermi level at the valence-band top, the formation energies, in the order in which the donors would pin it, are −1.74 eV for the O vacancy (2+), −1.02 eV for Ti on O (6+), −0.34 eV for Zr on O (6+), 0.62 eV for interstitial Ti (4+), 0.88 eV for Ti on O (5+, spin 1/2), 0.45 eV for Zr on Ba (2+), 1.84 eV for interstitial Zr (4+), 1.32 eV for Ti on Ba (2+), 3.02 eV for Ba on O (4+), 2.94 eV for interstitial Ti (3+, spin 1/2), 5.64 eV for Ti on O (4+), 7.66 eV for Zr on O (4+), 6.35 eV for interstitial Ba (3+, spin 1/2), 8.20 eV for Ti on O (3+, spin 1/2), 10.39 eV for Zr on O (3+, spin 1/2), 7.06 eV for interstitial Ba (2+), 4.34 eV for Ti on Ba (+, spin 1/2), 11.93 eV for Ti on O (2+) and 16.03 eV for Zr on O (2+). Around the O vacancy (2+), its nearest Ti (at first 1.99 Å away) moves about 0.2 Å outwards, and its nearest Zr (at first 2.11 Å away) moves about 0.2 Å outwards.", "n-type limit: −0.52 eV, counted from the conduction-band bottom into the gap, and so inside the band. Only with the Fermi level there would the Zr vacancy (4−) cost nothing. In a gap this wide, the error in that edge leaves it open whether n-type doping is hindered. This is in the growth that favours n-type doping most, with chemical potentials, counted from the elements at 0 K, of −0.55 eV for Ba, −1.20 eV for Zr, −0.27 eV for Ti and −5.41 eV for O, in equilibrium with solid BaTiO₃ from the Materials Project, solid BaZrO₃ from the Materials Project, solid Ba₂TiO₄ from the Materials Project and solid Ti₂O from the Materials Project.", "In that growth, with the Fermi level at the conduction-band bottom, the formation energies, in the order in which the acceptors would pin it, are 2.08 eV for the Zr vacancy (4−), 4.74 eV for the Ti vacancy (4−), 2.48 eV for the Ba vacancy (2−), 10.27 eV for O on Zr (6−), 7.01 eV for O on Ba (4−), 10.02 eV for O on Zr (5−, spin 1/2), 4.01 eV for Ba on Zr (2−), 4.45 eV for interstitial O (2−), 9.11 eV for O on Zr (4−), 7.88 eV for the Ti vacancy (3−, spin 1/2), 8.11 eV for O on Ba (3−, spin 1/2), 11.55 eV for O on Ti (4−), 11.88 eV for O on Zr (3−, spin 1/2), 9.17 eV for O on Ba (2−), 14.03 eV for O on Ti (3−, spin 1/2), 6.10 eV for interstitial O (−, spin 1/2), 14.21 eV for O on Zr (2−), 8.00 eV for Ba on Zr (−, spin 1/2), 16.07 eV for O on Ti (2−), 11.73 eV for O on Ba (−, spin 1/2), 16.17 eV for O on Zr (−, spin 1/2) and 18.11 eV for O on Ti (−, spin 1/2). Where a defect costs more at a greater charge, by these energies it never takes that charge with the Fermi level in the gap. For O on Ti (6−) there is only a rough estimate from PBEsol, by which it would pin the Fermi level later. Around the Zr vacancy (4−), its 6 nearest O (at first 2.11 Å away) move about 0.15 Å outwards.", "O on Ba (2+), O on Ba (+), O on Zr (2+), O on Zr (+), O on Ti (2+) and O on Ti (+) are left out, since each doesn't hold that charge here, and takes electrons from the valence band or from distant atoms. Ba on O (2+), Zr on O (+), Zr on O (5+), Ba on O (2−), Ba on O (−), Zr on O (2−), Zr on O (−), Ti on O (2−) and Ti on O (−) are left out, since each doesn't hold that charge here, and gives electrons to the conduction band or to distant atoms. Whether a defect holds a charge was tested only in PBEsol or r²SCAN, so a state that is left out might be held with the Fermi level between r²SCAN's band edge and HSE06's. The n-type limit lies beyond r²SCAN's own band edge, so such a state could pin the Fermi level sooner. Ti on Zr wasn't calculated, being neutral at the ions' usual charges. But such an added ion may take another charge, so a limit may be too hopeful. A hole or an electron in a wide orbital that is made of a band's own states is taken to move with that band's edge from r²SCAN to HSE06. The formation energies above include that change, which is 0.72 eV for Ba on Zr (−, spin 1/2).", "A separate study of Ti on Zr found a state at a charge of −1 that isn't counted here. In the same growth it would put the n-type limit at −0.03 eV, so the one that is given may be too hopeful."]}, "run_times": {"this_property": ["Our DFT code, r²SCAN single point (10 atoms, 4×4×4 k-mesh): 6 s on 4 vCPUs (AMD EPYC).", "Our DFT code, HSE06 single point (10 atoms, 4×4×4 k-mesh): 10 s on 16 vCPUs (AMD EPYC).", "Our DFT code, r²SCAN single point with band energies (10 atoms, 5×5×5 k-mesh, bands at 4 k-points): 5 s on 4 vCPUs (AMD EPYC).", "Our DFT code, r²SCAN DFPT Γ-point phonons, permittivity and Born charges with their ground state (10 atoms, 5×5×5 k-mesh, further k-points of its own for the field's response): 14 s on 16 vCPUs (AMD EPYC).", "pydefect, finite-size charge corrections, 123 runs: 1 to 3 s each on 4 vCPUs, summing to 4.7 min.", "Its runs, timed or not, include those on the perfect crystal, and any on an element, but not those behind its hull of competing phases."]}}